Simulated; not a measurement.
{"formula": "ZrNiSn", "space_group": "F-43m", "property": "the gap and the moments in a hybrid functional", "method": {"name": "a hybrid functional, starting from the crystal as relaxed in r²SCAN", "program": "dft", "settings": {"hybrid": "r2SCAN0"}, "run_in": "r²SCAN0", "as_run": ["The DFT code calculated the crystal as relaxed in r²SCAN, with no atom moved, in r²SCAN0, which has 25% exact exchange at every range, with the rest of exchange and correlation from r²SCAN."], "in_general": "Bands and any moments are made self-consistent in the hybrid from the ground state's magnetic order, with atoms held and without spin–orbit coupling. The less a crystal screens, the more exact exchange it needs. In our tests against 125 nonmagnetic solids' measured gaps, HSE06 was mostly nearer where PBE0 gave under 5 eV, which averaged 0.5 too wide. PBE0 was nearer above. Beyond 6.5 eV both fell short. The DFT code gives the levels and the moments, and our own scripts find the band edges among them."}, "notes": ["The DFT code calculated the crystal as relaxed in r²SCAN, with no atom moved, in r²SCAN0, which has 25% exact exchange at every range, with the rest of exchange and correlation from r²SCAN."], "structure": {"cell": {"a": 6.114}, "sites": [["Zr", "4a", 0, 0, 0], ["Ni", "4c", 0.25, 0.25, 0.25], ["Sn", "4b", 0.5, 0.5, 0.5]], "relaxed_in": "r²SCAN", "starting_structure": "a calculated one from the Materials Project"}, "values": {"band_gap_by_r²SCAN0_in_eV": 1.26}, "notes_on_the_results": {"notes": ["Band gap (r²SCAN0): 1.26 eV, indirect, from Γ to X. The least direct gap is 2.05 eV, at X. r²SCAN's own gap is 0.61 eV, and its least direct gap is 1.16 eV."]}, "run_times": {"this_calculation": ["r²SCAN0 single point (3 atoms, 7×7×7 k-mesh): 15 s on 16 vCPUs (AMD EPYC).", "r²SCAN0 single point with band energies (3 atoms, 7×7×7 k-mesh, bands at 2 k-points): 15 s on 16 vCPUs (AMD EPYC).", "Together these used 8.0 vCPU-minutes."]}}